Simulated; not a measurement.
{"formula": "Rb2Cu2PaTe4", "space_group": "C2/m", "property": "effective masses", "method": {"name": "r²SCAN+rVV10 without spin–orbit coupling or phonons, as the bare bands' conductivity masses, averaged over each edge's carriers at 300 K", "program": "The DFT code and BoltzTraP2 26.3.1", "known_error": "We have no test on magnets or on bands as narrow as its holes', whose masses depend strongly on the functional, and whose real carriers often hop as small polarons."}, "notes": ["A carrier's mass is the harmonic mean over directions.", "The distance to the next band is the least at one k-point, among the states within 0.1 eV of the edge.", "The masses are averaged over magnetic domains.", "The moments are held in their order, which a real crystal may have lost at 300 K. Another order, even of nearly the same energy, can halve or double a heavy mass.", "Values are capped at 50 mₑ. A heavier mass is only rough, and the interpolation's noise can make it far too light.", "In reality an actinide's 5f bands are much changed by spin–orbit coupling and by correlation, which are left out, so the figures for any edge that is made of them are only a rough guide.", "The remaining notes are on the crystal's structure and ground state.", "Few compounds of Pa have been made, so a missing competing phase is likelier than usual.", "A partly filled 5f shell has several states in r²SCAN, and a calculation can end in one that is up to 0.1 eV per atom above the lowest, with another gap and another ranking of the magnetic orders.", "With moments on an open 5f shell, the gap in r²SCAN+rVV10 was typically one to two thirds of HSE06's in our tests, both without spin–orbit coupling, which may narrow them.", "With spin–orbit coupling a gap in r²SCAN+rVV10 is usually too narrow, so it needn't be nearer the real one than the gap without.", "r²SCAN+rVV10 can choose the wrong magnetic order, or give one to a crystal that really has none."], "caution": "Some of these results are doubtful; see the notes after them.", "structure": {"cell": {"a": 15.967, "b": 4.391, "c": 8.546, "beta": 109.02}, "sites": [["Rb", "4i", 0.1376, 0, 0.5612], ["Cu", "4i", 0.3221, 0, 0.0111], ["Pa", "2a", 0, 0, 0], ["Te", "4i", 0.2014, 0, 0.1717], ["Te", "4i", 0.4788, 0, 0.2398]], "relaxed_in": "r²SCAN+rVV10", "starting_structure": "a calculated one from the Alexandria database"}, "values": {"electron_mass_mₑ": 1.2, "electron_masses_by_direction_mₑ": {"at 3° from c": 0.66, "along b": 1.1, "at 3° from the normal to the bc plane": 7.0}, "electron_density_of_states_mass_mₑ": 1.3, "effective_density_of_conduction_states_at_300_K_per_cm3": 3.9e+19, "distance_to_the_next_conduction_band_of_its_spin_eV": 0.29, "hole_mass_mₑ": "over 50", "hole_masses_by_direction_mₑ": {"along b": 49, "at 7° from a": "over 50", "at 7° from the normal to the ab plane": "over 50"}, "hole_density_of_states_mass_mₑ": 20, "effective_density_of_valence_states_at_300_K_per_cm3": 2.3e+21, "distance_to_the_next_valence_band_of_its_spin_eV": 0.2}, "ground_state": {"method": "r²SCAN+rVV10", "program": "dft", "energy_above_hull_meV_per_atom": 0, "magnetic_order": "antiferromagnetic"}, "notes_on_the_results": {"notes": ["Holes: 49.3 mₑ along b, 130 at 7° from a and 690 at 7° from the normal to the ab plane, with a harmonic mean of 100. Their density-of-states mass, with all bands and valleys, is 20.3 mₑ. At the edge's own wavevector, the next band of its spin lies 0.71 eV lower. Among the states within 0.1 eV of the edge, that vertical distance falls to about 0.20 eV.", "The gap of these bands, 0.56 eV, is well under HSE06's, 1.11, so their edges may be other states than the real ones, or have other shapes.", "The magnetic cell is twice as large as the crystal's primitive cell. That folds the bands, so the next band can be the same one, brought from another wavevector.", "The remaining notes are on the crystal's structure and ground state.", "The ground state's moments on protactinium are the spins alone, without the orbital moments that spin–orbit coupling brings. The real moments on protactinium, and their order, may be quite different, or they may vanish.", "The pattern of the opposed spins is in doubt, since the order that was lowest in rougher runs seems to lack a change of structure by which the ground state gained.", "Against the structure on which the magnetic orders were first compared, the lowest one's relaxation strains the crystal by up to 2.1% and shifts atoms by up to 0.05 Å.", "The ground state's band edges weren't searched for again with spin–orbit coupling, so its gap with that may be too wide."]}, "run_times": {"this_property": ["r²SCAN+rVV10 single point with band energies, 6 runs (18 atoms, 240 k-points, spin-polarised): from 84 s (bands at 1 k-point) to 4.5 min (bands at 299 k-points) on 16 vCPUs, summing to 15 min.", "BoltzTraP2, band interpolation and Boltzmann transport (18 atoms, 12 bands, 581 irreducible k-points): 8 s on 4 vCPUs (AMD EPYC).", "Together these used 4.0 vCPU-hours."]}}